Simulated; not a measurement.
{"formula": "ZnNiPuO6", "space_group": "C2/c", "property": "band gap", "method": {"name": "HSE06, without phonons or spin–orbit coupling", "program": "dft", "known_error": "We have no test on such magnets, and in our tests on four magnetic dioxides of actinides HSE06 missed the measured gap by 0.3 eV on average."}, "notes": ["Whether the gap is direct is judged in the zone of the magnetic cell, which is twice as large as the crystal's primitive cell and folds its bands.", "Spin–orbit coupling, which is left out, splits a partly filled f shell, and may change this gap markedly.", "The remaining notes are on the crystal's structure and ground state.", "A partly filled 5f shell has several states in r²SCAN, and a calculation can end in one that is up to 0.1 eV per atom above the lowest, with another gap and another ranking of the magnetic orders. An order of the 5f electrons can distort a crystal far more here than it really does: in our tests it strained a cubic one by 3.5%.", "r²SCAN puts the filled 5f levels of plutonium too high and the empty ones too low, so the real gap may be much wider than r²SCAN's, as it was by 1.5 to 2 eV in our tests of three dioxides.", "r²SCAN+U can choose the wrong magnetic order, or give one to a crystal that really has none."], "caution": "The crystal's structure or ground state is in some doubt; see the notes after the results.", "structure": {"cell": {"a": 5.235, "b": 8.525, "c": 9.055, "beta": 90.85}, "sites": [["Zn", "4a", 0, 0, 0], ["Ni", "4e", 0, 0.323, 0.25], ["Pu", "4e", 0, 0.6633, 0.25], ["O", "8f", 0.1439, 0.4879, 0.3684], ["O", "8f", 0.1585, 0.1676, 0.3653], ["O", "8f", 0.1595, 0.1751, 0.8717]], "relaxed_in": "r²SCAN+U (U = 2.4 eV on Ni)", "starting_structure": "a calculated one from the Alexandria database"}, "values": {"band_gap_eV": 2.19, "gap_type": "indirect, but nearly direct", "least_direct_gap_eV": 2.21, "band_gap_with_spin_orbit_eV": null, "sizes_of_the_largest_moments_within_atomic_spheres_μB": {"Pu": 1.34, "Ni": 0.89, "O": 0.19}}, "ground_state": {"method": "r²SCAN+U", "program": "dft", "energy_above_hull_meV_per_atom": 126, "band_gap_eV": 0.87, "band_gap_with_spin_orbit_eV": 0.79, "magnetic_order": "antiferromagnetic"}, "notes_on_the_results": {"notes": ["HSE06 with spin–orbit coupling isn't set up here for magnets. The change that the coupling makes in r²SCAN+U would leave a gap of 2.11 eV, but what it does to this partly filled shell there needn't hold in HSE06.", "The remaining notes are on the crystal's structure and ground state.", "The crystal's relaxation began in space group P-31c with 18 atoms in the primitive cell, and didn't keep that symmetry.", "The ground state's moments on plutonium are the spins alone, without the orbital moments that spin–orbit coupling brings. The real moments on plutonium, and their order, may be quite different, or they may vanish."]}, "run_times": {"this_property": ["HSE06 single point with band energies, 2 runs (36 atoms, 16 k-points, bands at 7 k-points, spin-polarised): 13 to 36 min each on 16 vCPUs.", "PBEsol+U single point, 2 runs (36 atoms, 12 k-points, spin-polarised): 45 to 62 s each on 4 vCPUs (Intel Xeon).", "PBEsol+U search for the lowest filling of the orbitals (36 atoms, 12 k-points, spin-polarised, light settings): 4.3 min on 4 vCPUs (Intel Xeon).", "Together these used 14 vCPU-hours."]}}